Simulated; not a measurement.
{"formula": "Mn2Ti3O8", "space_group": "C2/m", "property": "dielectric response", "method": {"name": "r²SCAN+U (U = 1.7 eV on Mn and 1.4 eV on Ti) finite displacements for the vibrations and the Born charges, by forces and Berry phases, and HSE06 perturbation theory for the electronic permittivity, at 0 K, in its magnetic order", "program": "dft", "known_error": "In our tests of this method on magnetic insulators in which HSE06 gave a value, most of them with a U, the electronic permittivity was typically 5% from the measured one (12 crystals, whose mean errors reached 10%), and the static one typically 7% (15, many measured at room temperature, whose mean errors reached 21%)."}, "notes": ["Perturbation theory here doesn't take r²SCAN with spin, so the electronic permittivity is HSE06's, on the same structure.", "The indices and the reflectance, at normal incidence, hold well below the gap and above the vibrations, and the polarisability is by Clausius and Mossotti's relation. A single permittivity is a mean over directions, and the single index and the reflectance follow from the mean electronic permittivity. The principal indices are listed lowest first, and the birefringence is their spread.", "Tensors have x along a and y in the plane of a and b, and a Born tensor is that of the atom at its site's listed position, with a row for each direction of the field. An element's sites are numbered in the structure's order.", "The listed frequencies are harmonic, at Γ and transverse, with each degenerate set given once. Stability away from Γ wasn't calculated.", "The remaining notes are on the crystal's structure and ground state.", "In our tests on oxides of divalent Mn or Ni, the gap in r²SCAN with a U was mostly too narrow, by up to 1.8 eV.", "r²SCAN+U can choose the wrong magnetic order, or give one to a crystal that really has none."], "values": {"static_permittivity": 33.5, "electronic_permittivity": 4.71, "ionic_permittivity": 28.8, "refractive_index": 2.17, "principal_refractive_indices": [2.018, 2.239, 2.248], "birefringence": 0.23, "reflectance_below_the_gap": 0.136, "electronic_polarisability_Å3_per_formula_unit": 19.5, "static_permittivity_tensor": [[22.3, 0, -12.8], [0, 36.0, 0], [-12.8, 0, 42.3]], "electronic_permittivity_tensor": [[4.15, 0, -0.26], [0, 5.01, 0], [-0.26, 0, 4.98]], "born_charges_e": [{"site": "Mn", "mean": 2.61, "tensor": [[3.18, 0, 0.27], [0, 2.23, 0], [0.45, 0, 2.42]]}, {"site": "Ti1", "mean": 5.4, "tensor": [[4.57, 0, -1.77], [0, 5.26, 0], [-2.36, 0, 6.38]]}, {"site": "Ti2", "mean": 4.92, "tensor": [[2.83, 0, -0.29], [0, 6.51, 0], [-0.22, 0, 5.41]]}, {"site": "O1", "mean": -2.67, "tensor": [[-1.8, 0, 0.11], [0, -2.83, 0], [0.22, 0, -3.38]]}, {"site": "O2", "mean": -2.41, "tensor": [[-2.18, 0, 0.54], [0, -3.69, 0], [0.58, 0, -1.37]]}, {"site": "O3", "mean": -2.57, "tensor": [[-2.16, -0.59, 0.13], [-0.69, -2.42, 0.49], [0.08, 0.39, -3.14]]}], "infrared_active_frequencies_cm-1": [141, 164, 186, 192, 226, 226, 306, 315, 316, 334, 425, 445, 480, 482, 520, 570, 616, 647], "permittivity_that_each_adds": [2.54, 0.31, 0.57, 3.93, 5.9, 9.72, 0.22, 0.04, 3.4, 0.43, 0.45, 0.01, 0.2, 0.02, 0.69, 0.03, 0.31, 0.03], "other_optical_frequencies_cm-1": [103, 169, 170, 170, 238, 254, 301, 393, 397, 414, 439, 441, 465, 526, 575, 589, 669, 691], "highest_polar_longitudinal_frequency_cm-1": 758}, "structure": {"cell": {"a": 10.562, "b": 5.985, "c": 5.001, "beta": 111.04}, "sites": [["Mn", "4i", 0.2795, 0, 0.845], ["Ti", "2a", 0, 0, 0], ["Ti", "4h", 0, 0.2661, 0.5], ["O", "4i", 0.1042, 0, 0.413], ["O", "4i", 0.3953, 0, 0.5705], ["O", "8j", 0.1116, 0.2245, 0.9016]], "relaxed_in": "r²SCAN+U (U = 1.7 eV on Mn and 1.4 eV on Ti)", "starting_structure": "a calculated one from the Alexandria database"}, "ground_state": {"method": "r²SCAN+U", "program": "dft", "energy_above_hull_meV_per_atom": 35, "magnetic_order": "antiferromagnetic"}, "notes_on_the_results": {"notes": ["Of the 28.8 that the ions add to the mean permittivity, 9.72 comes from the vibration at 226 cm⁻¹ (kinetic energy 57% O and 35% Ti), 5.90 from that at 226 cm⁻¹ (44% Ti, 40% O and 16% Mn) and 3.93 from that at 192 cm⁻¹ (54% Mn and 37% O). The lowest vibration that adds 0.1 or more is at 141 cm⁻¹ (94% Ti), and adds 2.54. The polar vibrations' mean frequency, weighted by what each adds and taken over inverse squares, is 216 cm⁻¹.", "The lowest optical vibration's kinetic energy is 70% Ti and 26% Mn, and the highest one's 95% O.", "The structure's symmetry forbids piezoelectricity.", "For comparison, the crystal was relaxed again and calculated wholly in PBEsol, with a U of 3.9 eV on Mn. Its volume there is 1.1% smaller. Its gap on the k-mesh is then 1.91 eV. That gives a mean electronic permittivity of 5.67 and a static one of 43.2, with the lowest vibration at 87 cm⁻¹. That relaxation, and any run in PBEsol with phonons or Berry phases, count in this record's times, but not in its values."]}, "run_times": {"this_property": ["r²SCAN+U finite-difference Γ-point phonons with their ground state (26 atoms, 64 k-points, spin-polarised): 16 min on 16 vCPUs (AMD EPYC 9R45).", "r²SCAN+U single point with Berry-phase polarisation, 15 runs (26 atoms, 5×5×5 k-mesh, spin-polarised): 81 s to 6.8 min each on 16 vCPUs, summing to 44 min.", "r²SCAN+U single point with Berry-phase polarisation, 9 runs (26 atoms, 5×5×5 k-mesh, spin-polarised): 21 to 31 s each on one H100 GPU, summing to 4.1 min.", "HSE06 single point (26 atoms, 18 k-points, spin-polarised): 48 s on 16 vCPUs (AMD EPYC).", "HSE06 DFPT permittivity and Born charges with their ground state (26 atoms, 18 k-points, spin-polarised): 20 min on 32 vCPUs (AMD EPYC).", "PBEsol+U single point, 2 runs (26 atoms, spin-polarised): 18 s (32 k-points) and 2.5 min (160 k-points) on 4 vCPUs.", "PBEsol+U relaxation (26 atoms, 32 k-points, spin-polarised, 6 steps): 28 s on 4 vCPUs (AMD EPYC 9R45).", "PBEsol+U single point with band energies, 2 runs (26 atoms, 160 k-points, spin-polarised): 43 s (bands at 21 k-points) and 94 s (bands at 77 k-points) on 4 vCPUs.", "PBEsol+U DFPT Γ-point phonons, permittivity and Born charges with their ground state (26 atoms, 64 k-points, 64-point k-mesh for the field's response in a reduced basis, spin-polarised): 63 min on 16 vCPUs (Intel Xeon).", "Together these used 44 vCPU-hours and 4.1 min of an H100."]}}